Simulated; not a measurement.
{"formula": "K3Ac3NpO8", "space_group": "R-3m", "property": "refractive index and optical absorption", "method": {"name": "r²SCAN by independent particles, moved to HSE06's gap, without excitons, local fields, phonons or spin–orbit coupling", "program": "dft", "known_error": "We have no test on magnets, and in our tests on 54 other crystals with direct gaps over 1.2 eV, it missed the refractive index measured below the gap by 3% on average."}, "notes": ["Spin–orbit coupling, which is left out, splits a partly filled f shell, and may change the gap and this spectrum markedly.", "The onsets share the error of HSE06's gap. We have no test on such magnets, and in our tests on four magnetic dioxides of actinides HSE06 missed the measured gap by 0.3 eV on average.", "Coordinates of k are in the reciprocal axes of the conventional cell.", "The remaining notes are on the crystal's structure and ground state.", "A partly filled 5f shell has several states in r²SCAN, and a calculation can end in one that is up to 0.1 eV per atom above the lowest, with another gap and another ranking of the magnetic orders.", "The ground state's moments on neptunium are the spins alone, without the orbital moments that spin–orbit coupling brings. The real moments on neptunium, and their order, may be quite different, or they may vanish.", "r²SCAN puts the filled 5f levels of neptunium too high and the empty ones too low, so the real gap may be much wider than r²SCAN's, as it was by 1.5 to 2 eV in our tests of three dioxides.", "With spin–orbit coupling a gap in r²SCAN is usually too narrow, so it needn't be nearer the real one than the gap without.", "r²SCAN can choose the wrong magnetic order, or give one to a crystal that really has none."], "caution": "Some of these results are doubtful; see the notes after them.", "values": {"refractive_index_at_long_wavelengths": 1.79, "electronic_permittivity": 3.2, "refractive_index_at_589_nm": 1.82, "refractive_index_at_589_nm_by_polarisation": {"across c": 1.86, "along c": 1.75}, "birefringence_at_long_wavelengths": 0.104, "birefringence_at_589_nm": 0.11, "abbe_number": 30, "onset_of_direct_absorption_at_1_per_μm_eV": 2.94, "onset_above_band_gap_eV": 0.04, "onset_of_direct_absorption_at_10_per_μm_eV": 5.71, "direct_absorption_at_589_nm_per_μm": 0, "efficiency_of_an_ideal_solar_cell_0.5_μm_thick_by_direct_absorption_percent": 3.2}, "structure": {"cell": {"a": 7.569, "c": 18.77}, "sites": [["K", "9d", 0.5, 0, 0.5], ["Ac", "9e", 0.5, 0, 0], ["Np", "3a", 0, 0, 0], ["O", "6c", 0, 0, 0.2679], ["O", "18h", 0.1508, 0.8492, 0.06]], "relaxed_in": "r²SCAN", "starting_structure": "a calculated one from the Alexandria database"}, "ground_state": {"method": "r²SCAN", "program": "dft", "energy_above_hull_meV_per_atom": 69, "magnetic_order": "ferromagnetic", "kind_of_order_is_decided_in_this_method": false}, "notes_on_the_results": {"notes": ["Every transition is moved up by 1.60 eV, which makes the least direct gap 2.91 eV, as in HSE06. That is also its band gap.", "The transition across r²SCAN's least direct gap, at the zone-boundary point k = (0.5, 0, 0.5), is forbidden or nearly so: its Kane energy 2|p|²/m is under 0.01 eV. No transition at that point up to 3.0 eV higher has a mean Kane energy of 1 eV.", "Some polarisation reaches 1 per μm at 2.92 eV, but from 3.17 to 3.61 eV none does, and only at 3.70 eV do they all. By axis, it is first reached at 3.70 eV across c and 2.92 eV along c. In between, the strongest absorption falls back to 0.40 per μm, at 3.42 eV.", "Up to 10 eV, the mean ε₂, smoothed by 0.1 eV, has peaks of 0.27 at 4.4 eV and 3.1 at 8.3 eV.", "Sunlight (AM1.5G) offers 2.4 mA/cm² above the band gap of 2.91 eV, of which a film 500 nm thick on a mirror, with no reflection at its front, absorbs 1.3. With only the radiative loss of a perfect absorber with that gap, a film's efficiency would be 3.2%. That is as uncertain as the absorption near the edge.", "The shift exceeds the gap that it corrects, so the strength of the absorption near the edge is uncertain. Where that absorption is strong, the index is uncertain too, even at long wavelengths. In a magnet one shift for all transitions is crude, and those within an ion's own shell, which colour many such crystals, are missing. With Np, spin–orbit coupling could lower the edge by anything from almost nothing to about 1.2 eV, and no value from this spectrum is corrected for that. If p, d or f levels of Np form a band edge, spin–orbit coupling mixes them, which can brighten a weak or forbidden transition, though not one that parity forbids, and can shrink the spread between polarisations. r²SCAN misplaces the f levels of Np, so the transitions from or to them are unreliable.", "A weaker band lies below the main absorption, and the onset at 1 per μm may be either's.", "The remaining notes are on the crystal's structure and ground state.", "The magnetic order is undecided, since the lowest states are too close to rank with confidence. The spins lie 7.6 Å or more apart and hardly couple, so they would be paramagnetic at all but the lowest temperatures.", "The gap depends on the order: in r²SCAN and on the same k-points, another state, with opposed spins and no net moment, has a gap that is 0.11 eV wider."]}, "run_times": {"this_property": ["HSE06 single point with band energies, 2 runs (15 atoms, 3×3×3 k-mesh, bands at 4 k-points, spin-polarised): 6.4 to 8.0 min each on 32 vCPUs (Intel Xeon).", "PBEsol+U single point, 2 runs (15 atoms, 2×2×2 k-mesh, spin-polarised): 21 to 24 s each on 4 vCPUs (Intel Xeon).", "PBEsol+U search for the lowest filling of the orbitals (15 atoms, 2×2×2 k-mesh, spin-polarised, light settings): 2.8 min on 4 vCPUs (Intel Xeon).", "r²SCAN single point with independent-particle optics (15 atoms, 128 k-points, 108 empty bands, k·p interpolation between the k-points, spin-polarised): 22 min on 4 vCPUs (Intel Xeon).", "r²SCAN single point with independent-particle optics (15 atoms, 128 k-points, 1 k-point for the optics, 70 empty bands, spin-polarised): 48 s on 16 vCPUs (Intel Xeon).", "Together these used 9.6 vCPU-hours."]}}